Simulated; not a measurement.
{"formula": "ZrCo2Ni4", "space_group": "I4/mmm", "property": "plasma frequency and Fermi velocity", "method": {"name": "r²SCAN", "program": "The DFT code and BoltzTraP2 26.3.1", "known_error": "In our tests on 28 metals, its plasma frequencies missed the measured ones by 13% in the median and were mostly too high, most of all in the magnets Fe and FeSn, at 1.7 and 2.6 times the measured."}, "notes": ["BoltzTraP2 interpolated the bands from 244 irreducible k-points. The sums over the Fermi surface are at 300 K, without spin–orbit coupling. The plasma frequency is Drude's, unscreened. All electrons are taken to have one mean free path λ, which isn't calculated. Correlations that make electrons heavier are left out.", "These are the figures of the magnetic order that is given, and can change much with that order.", "The remaining notes are on the crystal's structure and ground state.", "r²SCAN puts the magnetic metals Cr, Fe and Co too low in energy beside many of their compounds, so one that has been made can seem unstable, most of all where that element is among its competing phases.", "r²SCAN can give a metal moments that are too large, or that the real one lacks, and can choose the wrong order."], "structure": {"cell": {"a": 6.054, "c": 4.627}, "sites": [["Zr", "2a", 0, 0, 0], ["Co", "4d", 0, 0.5, 0.25], ["Ni", "8h", 0.3046, 0.3046, 0]], "relaxed_in": "r²SCAN", "starting_structure": "a calculated one from the Alexandria database"}, "values": {"plasma_frequency_eV": 3.83, "rms_fermi_velocity_1e5_m_per_s": 2.83, "resistivity_times_mean_free_path_1e-16_ohm_m2": 11.2, "lowest_plasma_frequency_eV": 3.81, "highest_plasma_frequency_eV": 3.88, "resistivity_times_mean_free_path_along_best_axis_1e-16_ohm_m2": 9.74, "resistivity_times_mean_free_path_along_worst_axis_1e-16_ohm_m2": 12.1, "spin_polarisation_of_current_percent": 20}, "ground_state": {"method": "r²SCAN", "program": "dft", "energy_above_hull_meV_per_atom": 79, "magnetic_order": "ferromagnetic"}, "notes_on_the_results": {"notes": ["The plasma frequency is 3.81 eV in the ab plane and 3.88 along c, with a root mean square of 3.83.", "The resistivity times λ is 12.1 × 10⁻¹⁶ Ω m² in the ab plane and 9.74 along c, with a harmonic mean of 11.2.", "The mean plasma frequency is 2.97 eV for the majority spin and 2.42 eV for the minority spin, which add in squares. In these sums the two spins have 0.20 and 0.66 states per eV and atom, with root-mean-square velocities of 4.57 and 2.04 × 10⁵ m/s. With one relaxation time, the current's spin polarisation is 20%, in favour of the majority spin."]}, "run_times": {"this_property": ["r²SCAN single point with band energies, 3 runs (7 atoms, 11×11×11 k-mesh, spin-polarised): from 12 s (bands at 244 k-points) to 26 s (bands at 320 k-points) on 16 vCPUs (Intel Xeon), summing to 52 s.", "BoltzTraP2, band interpolation and Boltzmann transport, 2 runs (7 atoms, 16 bands): 6 s (94 irreducible k-points) and 7 s (244 irreducible k-points) on 4 vCPUs (AMD EPYC).", "Together these used 15 vCPU-minutes."]}}